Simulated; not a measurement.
{"formula": "VRhPt2", "space_group": "P4/mmm", "property": "Bader charges", "method": {"name": "r²SCAN, with Bader's analysis of the density", "program": "our DFT code", "known_error": "In our tests on over 100 crystals, our DFT code's and VASP's mean charges of an element differed by 0.01 e in the median, and by about 0.3 e at most, in perchlorates, where our DFT code's match a calculation with all the electrons."}, "notes": ["A Bader charge is not an oxidation state: in a salt it's usually smaller, and in an alloy it also counts how the atoms share the space.", "Our own script averages the atoms' charges, and gives any maximum of the density on a bond between two like atoms of a non-metal or metalloid to those atoms.", "Electrons between the atoms, as in an electride, count as an atom's unless the density has a maximum there.", "The values leave out spin–orbit coupling.", "The remaining notes are on the crystal's structure and ground state.", "r²SCAN can give a metal moments that are too large, or that the real one lacks, and can choose the wrong order."], "structure": {"cell": {"a": 3.829, "c": 3.911}, "sites": [["V", "1a", 0, 0, 0], ["Rh", "1c", 0.5, 0.5, 0], ["Pt", "2e", 0, 0.5, 0.5]], "relaxed_in": "r²SCAN", "starting_structure": "a calculated one from the Alexandria database"}, "values": {"mean_charges_e": {"V": 1.37, "Rh": -0.18, "Pt": -0.6}, "mean_basin_volumes_Å3": {"V": 9.2, "Rh": 14.6, "Pt": 16.8}}, "ground_state": {"method": "r²SCAN", "program": "our DFT code", "energy_above_hull_meV_per_atom": 0, "magnetic_order": "ferromagnetic"}, "run_times": {"this_property": ["Our DFT code, r²SCAN single point with Bader charges (4 atoms, 3,456 k-points, spin-polarised): 97 s on 4 vCPUs (AMD EPYC)."]}}